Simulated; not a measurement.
{"series": "Layers of Zn*, on the faces of conductors", "what_changes": "the face", "about": "These values are gathered from the members' own records, and the series may have further members that aren't given here. A pair of members is compared in the methods that have both. The methods disagree on it if two put it in opposite orders, each by more than any stated margin, and it's otherwise too close to tell if one is within that margin. Signs are counted likewise. A percentage is null where the mean size is within the margin. Agreement between methods doesn't show that they're right.", "quantities": [{"quantity": "the rise in the mean energy of a copy from a lone one to 5 a nm², with the layer's energy taken as linear between the calculated counts, in eV", "methods_and_checks": ["Plane-wave PAW DFT. rev-vdW-DF2 made the structures and vibrations, from starts that learned potentials proposed, and r²SCAN+rVV10, optB88-vdW and RPBE are single points on those structures. optB88-vdW is close kin to rev-vdW-DF2, so their agreement shows little. RPBE has no dispersion, so it binds large fragments too weakly, to the slab and to each other. A star marks what is adsorbed. Energies are electronic, with no zero-point energy unless they say so. PET-MAD ran with D3 dispersion. Each layer is the lowest that was found with every copy whole and touching the slab, and with no atom of the slab over about 1.8 Å from its site. It has to repeat with the cell, so an order that doesn't fit is missed. Copies may not come within bonding distance, of about 1.25 single bonds, except by metal, Si or B atoms, or as bare P. Nothing here tests a layer against breaking up, or against a compound of the film. Against the 7 densest layers seen in vacuum on Ru and Rh, the mean absolute error was 0.10 of a layer (17% of the mean size) in rev-vdW-DF2, 0.14 (23%) in r²SCAN+rVV10, 0.10 (17%) in optB88-vdW and 0.08 (14%) in RPBE. Ours end where one more molecule binds by under 30 kT, partly at assumed temperatures, and Cl's and Br's were 56% and 31% too dense in rev-vdW-DF2, though slow sticking may limit the measured ones. Against 2 measured falls of binding with coverage on Ru, the mean absolute error was 0.18 eV (41% of the mean size) in rev-vdW-DF2, 0.15 (34%) in r²SCAN+rVV10, 0.18 (40%) in optB88-vdW and 0.07 (16%) in RPBE. So rev-vdW-DF2 met our pass mark (20% in the layers, and 0.2 eV and 50% in the falls). No measured case was of a large ligand, or on Mo or a compound."], "members": [{"member": "Co(0001)", "note": "Its own record lists doubts.", "rev-vdW-DF2": -0.06, "r²SCAN+rVV10": -0.12, "optB88-vdW": -0.05, "RPBE": -0.04}, {"member": "Cu(111)", "rev-vdW-DF2": -0.13, "r²SCAN+rVV10": -0.23, "optB88-vdW": -0.12, "RPBE": -0.14}, {"member": "Ir(111)", "note": "Its own record lists doubts.", "rev-vdW-DF2": -0.06, "r²SCAN+rVV10": -0.14, "optB88-vdW": -0.06, "RPBE": -0.08}, {"member": "Mo(110)", "note": "Its own record lists doubts.", "rev-vdW-DF2": -0.17, "r²SCAN+rVV10": -0.28, "optB88-vdW": -0.14, "RPBE": -0.14}, {"member": "Ni(111)", "rev-vdW-DF2": -0.05, "r²SCAN+rVV10": -0.2, "optB88-vdW": -0.04, "RPBE": -0.05}, {"member": "Rh(111)", "rev-vdW-DF2": -0.1, "r²SCAN+rVV10": -0.21, "optB88-vdW": -0.09, "RPBE": -0.12}, {"member": "Ru(0001)", "rev-vdW-DF2": -0.07, "r²SCAN+rVV10": -0.17, "optB88-vdW": -0.06, "RPBE": -0.09}, {"member": "W(110)", "rev-vdW-DF2": -0.18, "r²SCAN+rVV10": -0.27, "optB88-vdW": -0.16, "RPBE": -0.15}], "agreement": {"margin": 0.03, "all methods but RPBE": {"on_each_member's_sign": {"agree": 8, "disagree": 0}, "on_each_pair's_order": {"agree": 15, "disagree": 0, "too_close_to_tell": 13}}, "all methods": {"on_each_member's_sign": {"agree": 8, "disagree": 0}, "on_each_pair's_order": {"agree": 12, "disagree": 0, "too_close_to_tell": 16}}, "r²SCAN+rVV10 against rev-vdW-DF2": {"on_each_member's_sign": {"agree": 8, "disagree": 0}, "on_each_pair's_order": {"agree": 17, "disagree": 0, "too_close_to_tell": 11}, "mean_difference": -0.1, "mean_absolute_difference_as_percent_of_the_mean_size": 97.6, "mean_absolute_difference_in_changes_between_members_as_percent_of_their_mean_size": 49.4}, "optB88-vdW against rev-vdW-DF2": {"on_each_member's_sign": {"agree": 8, "disagree": 0}, "on_each_pair's_order": {"agree": 17, "disagree": 0, "too_close_to_tell": 11}, "mean_difference": 0.0125, "mean_absolute_difference_as_percent_of_the_mean_size": 12.2, "mean_absolute_difference_in_changes_between_members_as_percent_of_their_mean_size": 15.3}, "RPBE against rev-vdW-DF2": {"on_each_member's_sign": {"agree": 8, "disagree": 0}, "on_each_pair's_order": {"agree": 15, "disagree": 0, "too_close_to_tell": 13}, "mean_difference": 0.00125, "mean_absolute_difference_as_percent_of_the_mean_size": 18.3, "mean_absolute_difference_in_changes_between_members_as_percent_of_their_mean_size": 42.9}}}]}